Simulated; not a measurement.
{"formula": "Cr4RuRh", "space_group": "F-43m", "property": "a calculation that gave no result", "of": {"calculation": "magnetocrystalline anisotropy", "settings": {"functional": "r2SCAN", "self-consistent": false}}, "method": {"name": "magnetocrystalline anisotropy, for the crystal as relaxed in r²SCAN", "program": "dft"}, "notes": ["The remaining notes are on the crystal's structure and ground state.", "r²SCAN puts the magnetic metals Cr, Fe and Co too low in energy beside many of their compounds, so one that has been made can seem unstable, most of all where that element is among its competing phases."], "caution": "The crystal's structure or ground state is in some doubt; see the notes after the results.", "structure": {"cell": {"a": 6.626}, "sites": [["Cr", "16e", 0.6253, 0.6253, 0.6253], ["Ru", "4a", 0, 0, 0], ["Rh", "4c", 0.25, 0.25, 0.25]], "relaxed_in": "r²SCAN", "starting_structure": "a calculated one from the Alexandria database"}, "ground_state": {"method": "r²SCAN", "program": "dft", "energy_above_hull_meV_per_atom": 224, "magnetic_order": "antiferromagnetic", "kind_of_order_is_decided_in_this_method": false}, "notes_on_the_results": {"notes": ["The anisotropy is not settled, since the spins' response to spin–orbit coupling comes out unstable. An unstable response may be the method's fault, or the calculated collinear order may be no minimum.", "The remaining notes are on the crystal's structure and ground state.", "The magnetic order is undecided, since the lowest states are too close to rank with confidence. DFT often gives a metal weak moments that the real one lacks, so this one's may not be real."]}, "run_times": {"this_calculation": ["r²SCAN single point with force-theorem magnetic anisotropy, stopped by an error, 3 runs (6 atoms, 8×8×8 k-mesh, spin-polarised): 34 to 70 s each on 16 vCPUs (AMD EPYC), summing to 2.4 min."]}}